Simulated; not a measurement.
{"formula": "C12H20BPSi", "space_group": "P2_1", "property": "band gap", "method": {"name": "HSE06, without phonons or spin–orbit coupling, but for the values that name the coupling", "program": "dft", "known_error": "In our tests on crystals of molecules or rare-gas atoms, HSE06's gap was 2 to 4.6 eV narrower than our G₀W₀'s and 3.8 narrower than one measured band gap, though 0.3 above one edge of absorption."}, "notes": ["Coordinates of k are in the reciprocal axes of the conventional cell."], "values": {"band_gap_eV": 5.19, "gap_type": "direct", "valence_top_at": "zone-boundary point k = (0, 0, 0.5)", "conduction_bottom_at": "zone-boundary point k = (0, 0, 0.5)", "least_direct_gap_eV": 5.19, "band_gap_with_spin_orbit_eV": 5.19}, "structure": {"cell": {"a": 6.239, "b": 7.395, "c": 13.679, "beta": 97.56}, "sites": [["Si", "2a", 0.2116, 0.0017, 0.2065], ["B", "2a", 0.1797, 0.968, 0.5658], ["C", "2a", 0.0584, 0.9464, 0.0023], ["C", "2a", 0.0692, 0.4566, 0.6502], ["C", "2a", 0.0696, 0.5189, 0.7584], ["C", "2a", 0.0741, 0.9528, 0.9019], ["C", "2a", 0.2259, 0.0124, 0.0715], ["C", "2a", 0.2582, 0.0231, 0.8684], ["C", "2a", 0.3029, 0.1961, 0.3837], ["C", "2a", 0.3235, 0.787, 0.268], ["C", "2a", 0.3573, 0.8106, 0.3815], ["C", "2a", 0.3704, 0.1847, 0.2787], ["C", "2a", 0.4094, 0.0841, 0.0364], ["C", "2a", 0.4265, 0.0884, 0.9361], ["P", "2a", 0.1909, 0.9865, 0.4271], ["H", "2a", 0.0578, 0.4018, 0.1503], ["H", "2a", 0.0243, 0.054, 0.5842], ["H", "2a", 0.0862, 0.3891, 0.9735], ["H", "2a", 0.1056, 0.3123, 0.6464], ["H", "2a", 0.1223, 0.6601, 0.766], ["H", "2a", 0.1582, 0.8076, 0.5798], ["H", "2a", 0.1869, 0.4391, 0.807], ["H", "2a", 0.1899, 0.5292, 0.6143], ["H", "2a", 0.1793, 0.2996, 0.3875], ["H", "2a", 0.2101, 0.676, 0.2474], ["H", "2a", 0.27, 0.0256, 0.7898], ["H", "2a", 0.3239, 0.6849, 0.4187], ["H", "2a", 0.3493, 0.0239, 0.6083], ["H", "2a", 0.3527, 0.3177, 0.2436], ["H", "2a", 0.441, 0.2336, 0.4373], ["H", "2a", 0.477, 0.7482, 0.2437], ["H", "2a", 0.4285, 0.6433, 0.0885], ["H", "2a", 0.4585, 0.6383, 0.9122], ["H", "2a", 0.4572, 0.6531, 0.7158], ["H", "2a", 0.5254, 0.8455, 0.4073]], "relaxed_in": "r²SCAN+rVV10", "starting_structure": "a measured one from the Crystallography Open Database"}, "ground_state": {"method": "r²SCAN+rVV10", "program": "dft", "energy_above_hull_meV_per_atom": 135, "band_gap_eV": 4.35, "magnetic_order": "none"}, "notes_on_the_results": {"notes": ["The conduction bands are as low at Γ, to within 0.01 eV.", "Spin–orbit coupling doesn't change the gap in r²SCAN on this structure, and so is taken not to change HSE06's.", "The remaining notes are on the crystal's structure and ground state.", "Its volume ends 5% smaller than in the measured structure from which it began. The calculation leaves out thermal and zero-point expansion."]}, "run_times": {"this_property": ["HSE06 single point with band energies (70 atoms, 12 k-points, bands at 6 k-points): 35 s on 16 vCPUs (AMD EPYC).", "r²SCAN single point, 2 runs (70 atoms): 14 s (16 k-points) and 27 s (72 k-points) on 16 vCPUs (AMD EPYC).", "r²SCAN single point with band energies, 2 runs (70 atoms, 16 k-points): 17 s (bands at 22 k-points) and 40 s (bands at 56 k-points) on 16 vCPUs (AMD EPYC).", "r²SCAN+SOC single point with band energies (70 atoms, 16 k-points, with a search for the band edges over many further k-points): 2.2 min on 16 vCPUs (AMD EPYC).", "Together these used 71 vCPU-minutes.", "Of these, the runs added for a study of the band edges with spin–orbit coupling (methods run: r²SCAN, r²SCAN+SOC) used 61 vCPU-minutes.", "A calculation may also rest on runs that weren't added for it."]}}